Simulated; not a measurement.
{"series": "Core levels after adsorption of EtOH on hydroxylated crystalline oxides", "what_changes": "the oxide", "about": "These values are gathered from the members' own records, and the series may have further members that aren't given here. A pair of members is compared in the methods that have both. The methods disagree on it if two put it in opposite orders, each by more than any stated margin, and it's otherwise too close to tell if one is within that margin. Signs are counted likewise. A percentage is null where the mean size is within the margin. Agreement between methods doesn't show that they're right.", "quantities": [{"quantity": "O 1s binding energy from the clean face's vacuum level, in eV", "methods_and_checks": ["Plane-wave PAW DFT in VASP 6.6.1, as the difference of total energies with and without a core hole, corrected on a surface for the hole's periodic images. Each functional takes the same structure, which r²SCAN+rVV10 in our DFT code relaxed, mostly from a learned potential's proposal. Each element's binding energies are tied to one measured line, so the functionals' agreement on their size shows little, and it's their changes between members that test them. The runs have a frozen core, and on our test molecules r²SCAN's 2p shifts of Al, Si, P and S were on average 6 to 7% larger than all-electron PySCF's, by up to 0.6 eV, and some metals' were off by as large a share or more. A small shift whose initial- and final-state parts nearly cancel can be off by a larger one. A member with unlike atoms of an element gives the sort that its note names. Unless the quantity names an element, that atom can be of another element from one member to the next, as the one that binds comes first. Outside metals each face has its own zero, its vacuum level, so a change of binding energy between faces includes that of their potentials, and spectra wouldn't show it as it stands. Members can differ in their site and coverage, and their own records have the known errors."], "members": [{"member": "hydroxylated α-Al₂O₃(0001), with 15.3 bridging OH per nm²", "note": "1s of O in EtOH (which has no bond to the surface), bonded to H and C", "r²SCAN": 536.76, "HSE06": 536.74, "PBEsol": 536.8}, {"member": "α-cristobalite SiO₂(101) with 4.9 single silanols per nm²", "note": "1s of O in EtOH (which has no bond to the surface), bonded to H and C; its sort is unchecked against measurements", "r²SCAN": 538.91, "HSE06": 538.92, "PBEsol": 538.97}, {"member": "hydroxylated anatase TiO₂(001), with 4.7 terminal OH per nm²", "note": "1s of O in EtOH, bonded to H and C, and to Ti of the surface", "r²SCAN": 539.21, "HSE06": 539.27, "PBEsol": 539.17}, {"member": "hydroxylated wurtzite ZnO(0001), with 5.6 bridging OH per nm²", "note": "1s of O in EtOH, bonded to H and C, and to Zn of the surface; its own record has a doubt", "r²SCAN": 535.54, "HSE06": 535.5, "PBEsol": 535.63}, {"member": "hydroxylated monoclinic ZrO₂(-111), with 4.5 bridging OH per nm²", "note": "1s of O in EtOH, bonded to H and C, and to Zr of the surface; its sort is unchecked against measurements", "r²SCAN": 537.2, "HSE06": 537.2, "PBEsol": 537.24}, {"member": "hydroxylated monoclinic HfO₂(-111), with 2.3 terminal OH and 2.3 bridging OH per nm²", "note": "1s of O in EtOH, bonded to H and C, and to Hf of the surface; its sort is unchecked against measurements", "r²SCAN": 537.82, "HSE06": 537.83, "PBEsol": 537.83}], "agreement": {"margin": 0.1, "all methods": {"on_each_member's_sign": {"agree": 6, "disagree": 0}, "on_each_pair's_order": {"agree": 15, "disagree": 0}}, "HSE06 against r²SCAN": {"on_each_member's_sign": {"agree": 6, "disagree": 0}, "on_each_pair's_order": {"agree": 15, "disagree": 0}, "mean_difference": 0.00333, "mean_absolute_difference_as_percent_of_the_mean_size": 0.0, "mean_absolute_difference_in_changes_between_members_as_percent_of_their_mean_size": 2.4}, "PBEsol against r²SCAN": {"on_each_member's_sign": {"agree": 6, "disagree": 0}, "on_each_pair's_order": {"agree": 15, "disagree": 0}, "mean_difference": 0.0333, "mean_absolute_difference_as_percent_of_the_mean_size": 0.0, "mean_absolute_difference_in_changes_between_members_as_percent_of_their_mean_size": 3.1}}}, {"quantity": "shift from free EtOH's O bonded to H and C, in eV", "methods_and_checks": ["Plane-wave PAW DFT in VASP 6.6.1, as the difference of total energies with and without a core hole, corrected on a surface for the hole's periodic images. Each functional takes the same structure, which r²SCAN+rVV10 in our DFT code relaxed, mostly from a learned potential's proposal. Each element's binding energies are tied to one measured line, so the functionals' agreement on their size shows little, and it's their changes between members that test them. The runs have a frozen core, and on our test molecules r²SCAN's 2p shifts of Al, Si, P and S were on average 6 to 7% larger than all-electron PySCF's, by up to 0.6 eV, and some metals' were off by as large a share or more. A small shift whose initial- and final-state parts nearly cancel can be off by a larger one. A member with unlike atoms of an element gives the sort that its note names. Unless the quantity names an element, that atom can be of another element from one member to the next, as the one that binds comes first. Outside metals each face has its own zero, its vacuum level, so a change of binding energy between faces includes that of their potentials, and spectra wouldn't show it as it stands. Members can differ in their site and coverage, and their own records have the known errors."], "members": [{"member": "hydroxylated α-Al₂O₃(0001), with 15.3 bridging OH per nm²", "note": "1s of O in EtOH (which has no bond to the surface), bonded to H and C; counted from free EtOH's O bonded to H and C", "r²SCAN": -2.01, "HSE06": -2.02, "PBEsol": -2.03}, {"member": "α-cristobalite SiO₂(101) with 4.9 single silanols per nm²", "note": "1s of O in EtOH (which has no bond to the surface), bonded to H and C; counted from free EtOH's O bonded to H and C; its sort is unchecked against measurements", "r²SCAN": 0.15, "HSE06": 0.16, "PBEsol": 0.14}, {"member": "hydroxylated anatase TiO₂(001), with 4.7 terminal OH per nm²", "note": "1s of O in EtOH, bonded to H and C, and to Ti of the surface; counted from free EtOH's O bonded to H and C", "r²SCAN": 0.44, "HSE06": 0.51, "PBEsol": 0.34}, {"member": "hydroxylated wurtzite ZnO(0001), with 5.6 bridging OH per nm²", "note": "1s of O in EtOH, bonded to H and C, and to Zn of the surface; counted from free EtOH's O bonded to H and C; its own record has a doubt", "r²SCAN": -3.22, "HSE06": -3.26, "PBEsol": -3.2}, {"member": "hydroxylated monoclinic ZrO₂(-111), with 4.5 bridging OH per nm²", "note": "1s of O in EtOH, bonded to H and C, and to Zr of the surface; counted from free EtOH's O bonded to H and C; its sort is unchecked against measurements", "r²SCAN": -1.56, "HSE06": -1.56, "PBEsol": -1.59}, {"member": "hydroxylated monoclinic HfO₂(-111), with 2.3 terminal OH and 2.3 bridging OH per nm²", "note": "1s of O in EtOH, bonded to H and C, and to Hf of the surface; counted from free EtOH's O bonded to H and C; its sort is unchecked against measurements", "r²SCAN": -0.94, "HSE06": -0.93, "PBEsol": -1.0}], "agreement": {"margin": 0.1, "all methods": {"on_each_member's_sign": {"agree": 6, "disagree": 0}, "on_each_pair's_order": {"agree": 15, "disagree": 0}}, "HSE06 against r²SCAN": {"on_each_member's_sign": {"agree": 6, "disagree": 0}, "on_each_pair's_order": {"agree": 15, "disagree": 0}, "mean_difference": 0.00667, "mean_absolute_difference_as_percent_of_the_mean_size": 1.7, "mean_absolute_difference_in_changes_between_members_as_percent_of_their_mean_size": 2.4}, "PBEsol against r²SCAN": {"on_each_member's_sign": {"agree": 6, "disagree": 0}, "on_each_pair's_order": {"agree": 15, "disagree": 0}, "mean_difference": -0.0333, "mean_absolute_difference_as_percent_of_the_mean_size": 2.9, "mean_absolute_difference_in_changes_between_members_as_percent_of_their_mean_size": 3.0}}}, {"quantity": "C 1s binding energy from the clean face's vacuum level, in eV", "methods_and_checks": ["Plane-wave PAW DFT in VASP 6.6.1, as the difference of total energies with and without a core hole, corrected on a surface for the hole's periodic images. Each functional takes the same structure, which r²SCAN+rVV10 in our DFT code relaxed, mostly from a learned potential's proposal. Each element's binding energies are tied to one measured line, so the functionals' agreement on their size shows little, and it's their changes between members that test them. The runs have a frozen core, and on our test molecules r²SCAN's 2p shifts of Al, Si, P and S were on average 6 to 7% larger than all-electron PySCF's, by up to 0.6 eV, and some metals' were off by as large a share or more. A small shift whose initial- and final-state parts nearly cancel can be off by a larger one. A member with unlike atoms of an element gives the sort that its note names. Unless the quantity names an element, that atom can be of another element from one member to the next, as the one that binds comes first. Outside metals each face has its own zero, its vacuum level, so a change of binding energy between faces includes that of their potentials, and spectra wouldn't show it as it stands. Members can differ in their site and coverage, and their own records have the known errors."], "members": [{"member": "hydroxylated α-Al₂O₃(0001), with 15.3 bridging OH per nm²", "note": "1s of C in EtOH (which has no bond to the surface), bonded to 2 H, O and C", "r²SCAN": 291.22, "HSE06": 291.25, "PBEsol": 291.19}, {"member": "α-cristobalite SiO₂(101) with 4.9 single silanols per nm²", "note": "1s of C in EtOH (which has no bond to the surface), bonded to 2 H, O and C; its sort is unchecked against measurements", "r²SCAN": 292.6, "HSE06": 292.64, "PBEsol": 292.57}, {"member": "hydroxylated anatase TiO₂(001), with 4.7 terminal OH per nm²", "note": "1s of C in EtOH, bonded to 2 H, O and C", "r²SCAN": 292.3, "HSE06": 292.41, "PBEsol": 292.22}, {"member": "hydroxylated wurtzite ZnO(0001), with 5.6 bridging OH per nm²", "note": "1s of C in EtOH, bonded to 2 H, O and C; its own record has a doubt", "r²SCAN": 290.07, "HSE06": 290.12, "PBEsol": 290.02}, {"member": "hydroxylated monoclinic ZrO₂(-111), with 4.5 bridging OH per nm²", "note": "1s of C in EtOH, bonded to 2 H, O and C; its sort is unchecked against measurements", "r²SCAN": 291.24, "HSE06": 291.3, "PBEsol": 291.19}, {"member": "hydroxylated monoclinic HfO₂(-111), with 2.3 terminal OH and 2.3 bridging OH per nm²", "note": "1s of C in EtOH, bonded to 2 H, O and C; its sort is unchecked against measurements", "r²SCAN": 291.52, "HSE06": 291.58, "PBEsol": 291.45}], "agreement": {"margin": 0.1, "all methods": {"on_each_member's_sign": {"agree": 6, "disagree": 0}, "on_each_pair's_order": {"agree": 14, "disagree": 0, "too_close_to_tell": 1}}, "HSE06 against r²SCAN": {"on_each_member's_sign": {"agree": 6, "disagree": 0}, "on_each_pair's_order": {"agree": 14, "disagree": 0, "too_close_to_tell": 1}, "mean_difference": 0.0583, "mean_absolute_difference_as_percent_of_the_mean_size": 0.0, "mean_absolute_difference_in_changes_between_members_as_percent_of_their_mean_size": 2.9}, "PBEsol against r²SCAN": {"on_each_member's_sign": {"agree": 6, "disagree": 0}, "on_each_pair's_order": {"agree": 14, "disagree": 0, "too_close_to_tell": 1}, "mean_difference": -0.0517, "mean_absolute_difference_as_percent_of_the_mean_size": 0.0, "mean_absolute_difference_in_changes_between_members_as_percent_of_their_mean_size": 2.3}}}, {"quantity": "shift from free EtOH's C bonded to 2 H, O and C, in eV", "methods_and_checks": ["Plane-wave PAW DFT in VASP 6.6.1, as the difference of total energies with and without a core hole, corrected on a surface for the hole's periodic images. Each functional takes the same structure, which r²SCAN+rVV10 in our DFT code relaxed, mostly from a learned potential's proposal. Each element's binding energies are tied to one measured line, so the functionals' agreement on their size shows little, and it's their changes between members that test them. The runs have a frozen core, and on our test molecules r²SCAN's 2p shifts of Al, Si, P and S were on average 6 to 7% larger than all-electron PySCF's, by up to 0.6 eV, and some metals' were off by as large a share or more. A small shift whose initial- and final-state parts nearly cancel can be off by a larger one. A member with unlike atoms of an element gives the sort that its note names. Unless the quantity names an element, that atom can be of another element from one member to the next, as the one that binds comes first. Outside metals each face has its own zero, its vacuum level, so a change of binding energy between faces includes that of their potentials, and spectra wouldn't show it as it stands. Members can differ in their site and coverage, and their own records have the known errors."], "members": [{"member": "hydroxylated α-Al₂O₃(0001), with 15.3 bridging OH per nm²", "note": "1s of C in EtOH (which has no bond to the surface), bonded to 2 H, O and C; counted from free EtOH's C bonded to 2 H, O and C", "r²SCAN": -1.13, "HSE06": -1.13, "PBEsol": -1.16}, {"member": "α-cristobalite SiO₂(101) with 4.9 single silanols per nm²", "note": "1s of C in EtOH (which has no bond to the surface), bonded to 2 H, O and C; counted from free EtOH's C bonded to 2 H, O and C; its sort is unchecked against measurements", "r²SCAN": 0.26, "HSE06": 0.26, "PBEsol": 0.22}, {"member": "hydroxylated anatase TiO₂(001), with 4.7 terminal OH per nm²", "note": "1s of C in EtOH, bonded to 2 H, O and C; counted from free EtOH's C bonded to 2 H, O and C", "r²SCAN": -0.04, "HSE06": 0.03, "PBEsol": -0.13}, {"member": "hydroxylated wurtzite ZnO(0001), with 5.6 bridging OH per nm²", "note": "1s of C in EtOH, bonded to 2 H, O and C; counted from free EtOH's C bonded to 2 H, O and C; its own record has a doubt", "r²SCAN": -2.27, "HSE06": -2.26, "PBEsol": -2.34}, {"member": "hydroxylated monoclinic ZrO₂(-111), with 4.5 bridging OH per nm²", "note": "1s of C in EtOH, bonded to 2 H, O and C; counted from free EtOH's C bonded to 2 H, O and C; its sort is unchecked against measurements", "r²SCAN": -1.1, "HSE06": -1.08, "PBEsol": -1.17}, {"member": "hydroxylated monoclinic HfO₂(-111), with 2.3 terminal OH and 2.3 bridging OH per nm²", "note": "1s of C in EtOH, bonded to 2 H, O and C; counted from free EtOH's C bonded to 2 H, O and C; its sort is unchecked against measurements", "r²SCAN": -0.82, "HSE06": -0.8, "PBEsol": -0.9}], "agreement": {"margin": 0.1, "all methods": {"on_each_member's_sign": {"agree": 5, "disagree": 0, "too_close_to_tell": 1}, "on_each_pair's_order": {"agree": 14, "disagree": 0, "too_close_to_tell": 1}}, "HSE06 against r²SCAN": {"on_each_member's_sign": {"agree": 5, "disagree": 0, "too_close_to_tell": 1}, "on_each_pair's_order": {"agree": 14, "disagree": 0, "too_close_to_tell": 1}, "mean_difference": 0.02, "mean_absolute_difference_as_percent_of_the_mean_size": 2.1, "mean_absolute_difference_in_changes_between_members_as_percent_of_their_mean_size": 2.6}, "PBEsol against r²SCAN": {"on_each_member's_sign": {"agree": 5, "disagree": 0, "too_close_to_tell": 1}, "on_each_pair's_order": {"agree": 14, "disagree": 0, "too_close_to_tell": 1}, "mean_difference": -0.0633, "mean_absolute_difference_as_percent_of_the_mean_size": 6.8, "mean_absolute_difference_in_changes_between_members_as_percent_of_their_mean_size": 2.6}}}, {"quantity": "shift from free EtOH's C bonded to 3 H and C, in eV", "methods_and_checks": ["Plane-wave PAW DFT in VASP 6.6.1, as the difference of total energies with and without a core hole, corrected on a surface for the hole's periodic images. Each functional takes the same structure, which r²SCAN+rVV10 in our DFT code relaxed, mostly from a learned potential's proposal. Each element's binding energies are tied to one measured line, so the functionals' agreement on their size shows little, and it's their changes between members that test them. The runs have a frozen core, and on our test molecules r²SCAN's 2p shifts of Al, Si, P and S were on average 6 to 7% larger than all-electron PySCF's, by up to 0.6 eV, and some metals' were off by as large a share or more. A small shift whose initial- and final-state parts nearly cancel can be off by a larger one. A member with unlike atoms of an element gives the sort that its note names. Unless the quantity names an element, that atom can be of another element from one member to the next, as the one that binds comes first. Outside metals each face has its own zero, its vacuum level, so a change of binding energy between faces includes that of their potentials, and spectra wouldn't show it as it stands. Members can differ in their site and coverage, and their own records have the known errors."], "members": [{"member": "hydroxylated α-Al₂O₃(0001), with 15.3 bridging OH per nm²", "note": "1s of C in EtOH (which has no bond to the surface), bonded to 3 H and C; counted from free EtOH's C bonded to 3 H and C", "r²SCAN": -0.98, "HSE06": -0.97, "PBEsol": -1.03}, {"member": "α-cristobalite SiO₂(101) with 4.9 single silanols per nm²", "note": "1s of C in EtOH (which has no bond to the surface), bonded to 3 H and C; counted from free EtOH's C bonded to 3 H and C; its sort is unchecked against measurements", "r²SCAN": 0.18, "HSE06": 0.18, "PBEsol": 0.14}, {"member": "hydroxylated anatase TiO₂(001), with 4.7 terminal OH per nm²", "note": "1s of C in EtOH, bonded to 3 H and C; counted from free EtOH's C bonded to 3 H and C", "r²SCAN": -0.25, "HSE06": -0.22, "PBEsol": -0.34}, {"member": "hydroxylated wurtzite ZnO(0001), with 5.6 bridging OH per nm²", "note": "1s of C in EtOH, bonded to 3 H and C; counted from free EtOH's C bonded to 3 H and C; its own record has a doubt", "r²SCAN": -2.06, "HSE06": -2.03, "PBEsol": -2.14}, {"member": "hydroxylated monoclinic ZrO₂(-111), with 4.5 bridging OH per nm²", "note": "1s of C in EtOH, bonded to 3 H and C; counted from free EtOH's C bonded to 3 H and C; its sort is unchecked against measurements", "r²SCAN": -0.64, "HSE06": -0.64, "PBEsol": -0.69}, {"member": "hydroxylated monoclinic HfO₂(-111), with 2.3 terminal OH and 2.3 bridging OH per nm²", "note": "1s of C in EtOH, bonded to 3 H and C; counted from free EtOH's C bonded to 3 H and C; its sort is unchecked against measurements", "r²SCAN": -0.37, "HSE06": -0.36, "PBEsol": -0.44}], "agreement": {"margin": 0.1, "all methods": {"on_each_member's_sign": {"agree": 6, "disagree": 0}, "on_each_pair's_order": {"agree": 14, "disagree": 0, "too_close_to_tell": 1}}, "HSE06 against r²SCAN": {"on_each_member's_sign": {"agree": 6, "disagree": 0}, "on_each_pair's_order": {"agree": 15, "disagree": 0}, "mean_difference": 0.0133, "mean_absolute_difference_as_percent_of_the_mean_size": 1.8, "mean_absolute_difference_in_changes_between_members_as_percent_of_their_mean_size": 1.8}, "PBEsol against r²SCAN": {"on_each_member's_sign": {"agree": 6, "disagree": 0}, "on_each_pair's_order": {"agree": 14, "disagree": 0, "too_close_to_tell": 1}, "mean_difference": -0.0633, "mean_absolute_difference_as_percent_of_the_mean_size": 8.5, "mean_absolute_difference_in_changes_between_members_as_percent_of_their_mean_size": 2.6}}}, {"quantity": "shift from the substrate's own line, of a surface atom that the species has changed, in eV", "methods_and_checks": ["Plane-wave PAW DFT in VASP 6.6.1, as the difference of total energies with and without a core hole, corrected on a surface for the hole's periodic images. Each functional takes the same structure, which r²SCAN+rVV10 in our DFT code relaxed, mostly from a learned potential's proposal. Each element's binding energies are tied to one measured line, so the functionals' agreement on their size shows little, and it's their changes between members that test them. The runs have a frozen core, and on our test molecules r²SCAN's 2p shifts of Al, Si, P and S were on average 6 to 7% larger than all-electron PySCF's, by up to 0.6 eV, and some metals' were off by as large a share or more. A small shift whose initial- and final-state parts nearly cancel can be off by a larger one. A member with unlike atoms of an element gives the sort that its note names. Unless the quantity names an element, that atom can be of another element from one member to the next, as the one that binds comes first. Outside metals each face has its own zero, its vacuum level, so a change of binding energy between faces includes that of their potentials, and spectra wouldn't show it as it stands. Members can differ in their site and coverage, and their own records have the known errors."], "members": [{"member": "hydroxylated anatase TiO₂(001), with 4.7 terminal OH per nm²", "note": "2p3/2 of surface Ti bonded to 5 O, and to O of the species", "r²SCAN": 0.05, "HSE06": 0.02, "PBEsol": 0.06}, {"member": "hydroxylated wurtzite ZnO(0001), with 5.6 bridging OH per nm²", "note": "2p3/2 of surface Zn bonded to 3 O, and to O of the species; its own record has a doubt. Its polar slab has a field that, by a PBEsol test of one ending, lowers the top's lines against the substrate's own by roughly 0.2 eV, which can be most of a shift.", "r²SCAN": 0.46, "HSE06": 0.52, "PBEsol": 0.4}, {"member": "hydroxylated monoclinic ZrO₂(-111), with 4.5 bridging OH per nm²", "note": "3d5/2 of surface Zr bonded to 6 O, and to O of the species; its sort is unchecked against measurements", "r²SCAN": 0.04, "HSE06": 0.06, "PBEsol": 0.04}, {"member": "hydroxylated monoclinic HfO₂(-111), with 2.3 terminal OH and 2.3 bridging OH per nm²", "note": "4f7/2 of surface Hf bonded to 6 O, and to O of the species; its sort is unchecked against measurements", "r²SCAN": 0.16, "HSE06": 0.18, "PBEsol": 0.15}], "agreement": {"margin": 0.1, "all methods": {"on_each_member's_sign": {"agree": 2, "disagree": 0, "too_close_to_tell": 2}, "on_each_pair's_order": {"agree": 4, "disagree": 0, "too_close_to_tell": 2}}, "HSE06 against r²SCAN": {"on_each_member's_sign": {"agree": 2, "disagree": 0, "too_close_to_tell": 2}, "on_each_pair's_order": {"agree": 5, "disagree": 0, "too_close_to_tell": 1}, "mean_difference": 0.0175, "mean_absolute_difference_as_percent_of_the_mean_size": 18.3, "mean_absolute_difference_in_changes_between_members_as_percent_of_their_mean_size": 19.7}, "PBEsol against r²SCAN": {"on_each_member's_sign": {"agree": 2, "disagree": 0, "too_close_to_tell": 2}, "on_each_pair's_order": {"agree": 4, "disagree": 0, "too_close_to_tell": 2}, "mean_difference": -0.015, "mean_absolute_difference_as_percent_of_the_mean_size": 11.3, "mean_absolute_difference_in_changes_between_members_as_percent_of_their_mean_size": 16.1}}}]}